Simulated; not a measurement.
{"material": "amorphous SiO₂/largely crystalline HfO₂ with an oxide layer of 50% La and 50% Nb, at 10.9×10¹⁴ cations/cm²", "family": "thinner and thicker dipole layers between amorphous silica and largely crystalline hafnia", "design": {"dopant": "La", "codopant": "Nb", "share": 50, "cations": 12}, "added_cations_1e14_per_cm2": {"La": 5.44, "Nb": 5.44}, "method": "Learned potentials made this structure. NEP89 quenched the two films, and PET-MAD relaxed them, and then, with every mass set to 25 u, melted the middle of the stack at 5000 K, held it at 3200 K for 4.5 ps, cooled it to 1400 K in 9 ps and then to 100 K, and relaxed it. r²SCAN at 500 eV (PAW, Γ point, dipole correction) then relaxed it for up to 12 steps, towards 0.12 eV/Å. Atoms tagged 0 stayed where the potentials put them, and those tagged 2 moved as one body. The undoped stacks' and crystalline oxides' values were calculated beforehand in the DFT code, with the same PAW files. A threshold shift is the vacuum step of a blank, which is the same stack with a layer of HfO₂, less this stack's. The blank's layer has as many cations as this one. What HSE06 adds to the blank is taken from a blank with eight. No cell was tested for whether bonds still join the silica to the hafnia.", "check_against_measurements": "At this dose the method failed its check. With La, Al and Y, mean shifts from the blank were 0.37 V off, where predicting no shift gives 0.29, though the three came out in the measured order. From the stack with no layer, which wasn't the check's zero, they were 0.20 V off. The measured values were interpolated or scaled from other doses, and the other elements and quantities are unchecked at this one. Measured with La alone, in other stacks: −55 mV for each 10¹⁴/cm² (Suarez-Segovia et al., IEEE Electron Device Letters), and −0.35 V from a cap of unknown dose (Sato et al., VLSI Symposium 2008). No measured shift was compared for Nb.", "limits": "There is no silicon channel, gate metal or fixed charge, and the layer was put at the interface by hand. The potentials have no explicit long-range electrostatics. PET-MAD's energies favour large dipoles more than r²SCAN's do, so it probably exaggerates differences between layers. The slab's free faces can set its gap. The melt's height is fixed by an assumed volume for each oxide, which the added thickness mostly repeats.", "note": "This is one small glass. Its step scatters from glass to glass by 0.6 to 1.2 V, depending on the layer, so only the mean of many is a prediction. A state's shares are as the DFT code divides it among the atoms, and another division would give other shares.", "zero_of_the_shifts": "The blank only adds HfO₂ to HfO₂, which should shift nothing, yet its vacuum step lies 0.41 ± 0.05 V from that of the stack with no layer, for an unknown cause. So the zero of these shifts is unsure by about that much, and those from the blank were mostly more negative than the measured ones.", "threshold_shift_of_all_cells_V": {"mean": -0.447, "standard_error": 0.075, "cells": 128, "mean_from_the_stack_with_no_layer": -0.037}, "r2SCAN": {"vacuum_step_hafnia_less_silica_eV": -0.228, "slab_gap_eV": 3.644, "highest_filled_state_shares": {"O": 0.92, "Si": 0.02, "Hf": 0.0, "La": 0.05, "Nb": 0.01}, "lowest_empty_state_shares": {"O": 0.35, "Si": 0.0, "Hf": 0.07, "La": 0.03, "Nb": 0.55}, "threshold_shift_V": -1.297, "largest_force_left_eV_per_angstrom": 0.082, "dopants": {"La": {"effective_coordination_number": 5.97, "oxygen_bond_angstrom": 2.475, "share_of_its_oxygens_on_Si": 0.39, "share_of_its_oxygens_on_Hf": 0.48}, "Nb": {"effective_coordination_number": 4.5, "oxygen_bond_angstrom": 1.91, "share_of_its_oxygens_on_Si": 0.19, "share_of_its_oxygens_on_Hf": 0.56}}, "Si_O_Si_bridges": 40, "oxygens_on_one_Si": 15, "O_O_bonds": 0}, "structure_from_the_learned_potentials": {"cell_angstrom": [10.5, 10.5, 31.0], "elements": "O O Si Si O O O O O Si O O O Si Si Si O O Si O Si O O Si O Si O Si O O O O O O O Si Si O Si O Si Si Si O O O Si Si O Si O O O O Si O O Si O O O O O O Si O O O O O Si O Hf O O O O Hf Hf Hf O O O O O Hf O Hf O Hf O O O O Hf Hf O O Hf O O O Hf Hf Hf O O O O Hf O O Hf O O Hf Hf O O O O O O O O Hf O Hf O O O O Hf O O O Hf Hf O Hf O O Hf O O La O O Nb La O O O La O O O O O O Nb O La O O La Nb O O O O O Nb O O O La O Nb Nb", "tags": "010111000101001111101011001110110110000000100001010000011011101101010011221212221111212121112222121211121222112221121122122111121112122122211212111111111111111111111111111111111111", "positions_angstrom": [[4.548, 9.423, 6.157], [9.773, 3.254, 9.396], [1.286, 8.733, 8.766], [0.06, 1.638, 9.689], [2.504, 2.168, 14.377], [3.604, 1.29, 10.575], [8.358, 1.677, 8.328], [8.595, 7.397, 7.621], [8.01, 4.345, 7.433], [4.374, 5.578, 10.038], [7.079, 8.586, 5.668], [9.568, 0.47, 10.077], [4.397, 6.359, 8.544], [4.321, 5.8, 7.048], [5.51, 6.066, 12.79], [2.038, 0.664, 14.064], [8.818, 8.472, 9.98], [9.473, 4.095, 11.929], [9.839, 4.635, 10.512], [0.946, 1.65, 8.31], [9.344, 7.264, 9.072], [2.76, 8.645, 8.079], [5.962, 1.61, 9.553], [3.583, 6.91, 17.63], [8.089, 6.135, 5.442], [7.242, 4.876, 6.088], [0.218, 7.048, 15.692], [4.465, 2.28, 9.605], [5.488, 6.055, 11.138], [6.336, 0.711, 5.186], [0.802, 7.3, 11.746], [3.043, 6.179, 10.718], [6.229, 2.314, 7.225], [2.294, 4.888, 15.257], [2.324, 0.044, 12.516], [0.662, 1.818, 6.699], [0.393, 9.435, 6.092], [3.767, 2.085, 8.159], [6.037, 2.273, 5.627], [2.039, 2.406, 6.123], [8.977, 3.139, 7.897], [6.831, 1.205, 8.226], [2.231, 0.522, 10.976], [0.237, 0.528, 5.793], [6.647, 10.227, 7.605], [4.456, 2.57, 5.486], [3.451, 2.866, 6.742], [8.759, 9.798, 10.946], [1.895, 8.942, 5.65], [1.594, 5.985, 11.383], [9.952, 2.892, 6.614], [6.951, 3.549, 5.116], [3.434, 4.455, 7.024], [9.718, 8.455, 5.498], [8.378, 7.651, 6.034], [4.45, 3.911, 9.934], [1.734, 5.155, 12.825], [3.227, 8.516, 6.505], [9.496, 9.535, 12.354], [0.907, 4.932, 10.36], [1.106, 1.762, 10.908], [3.613, 6.975, 6.177], [4.182, 5.469, 17.145], [4.268, 5.187, 13.446], [6.135, 9.835, 6.107], [9.008, 5.792, 9.729], [0.512, 7.299, 8.943], [6.137, 0.516, 17.694], [0.296, 9.447, 7.705], [5.799, 5.492, 6.482], [2.81, 5.698, 13.941], [1.651, 9.776, 10.039], [1.424, 0.128, 24.354], [5.259, 8.883, 23.875], [1.791, 7.022, 22.252], [0.055, 0.132, 25.827], [6.949, 7.428, 22.269], [9.261, 1.878, 25.455], [1.423, 7.128, 24.353], [9.261, 8.877, 25.457], [1.725, 8.734, 19.892], [9.576, 10.443, 21.337], [2.71, 3.661, 22.148], [1.67, 3.788, 17.918], [5.304, 7.131, 25.833], [6.153, 8.96, 18.198], [8.116, 0.128, 25.883], [3.709, 5.544, 21.978], [2.536, 1.878, 24.071], [5.498, 8.942, 21.434], [3.355, 1.12, 17.444], [3.307, 4.988, 20.014], [0.056, 7.131, 25.828], [8.115, 3.629, 25.882], [4.008, 8.877, 25.458], [6.672, 7.129, 24.36], [9.53, 7.376, 20.907], [0.008, 5.384, 23.87], [0.486, 7.103, 19.508], [7.784, 1.879, 24.071], [8.068, 9.335, 17.608], [7.618, 1.063, 19.8], [5.228, 5.088, 19.035], [1.423, 3.629, 24.354], [2.412, 8.881, 21.75], [8.115, 7.128, 25.884], [5.304, 0.13, 25.832], [7.784, 5.38, 24.07], [1.702, 0.254, 22.262], [4.66, 1.342, 18.979], [7.786, 8.878, 24.071], [5.304, 3.63, 25.834], [4.008, 5.378, 25.46], [6.698, 3.658, 22.369], [8.672, 2.888, 21.066], [4.008, 1.877, 25.46], [0.871, 5.379, 16.682], [4.08, 7.58, 21.585], [0.009, 8.883, 23.871], [5.258, 5.383, 23.876], [9.919, 4.257, 15.876], [0.055, 3.63, 25.826], [2.863, 3.629, 25.882], [4.837, 9.795, 19.546], [8.442, 2.797, 17.968], [6.99, 1.856, 21.615], [7.231, 5.148, 18.997], [6.673, 0.128, 24.36], [4.037, 10.212, 21.96], [6.877, 10.388, 22.258], [8.969, 8.887, 15.017], [2.864, 0.128, 25.882], [3.271, 1.643, 21.94], [0.008, 1.883, 23.869], [2.537, 8.879, 24.067], [5.418, 2.562, 14.304], [9.26, 5.378, 25.456], [6.672, 3.629, 24.36], [5.257, 1.884, 23.876], [8.339, 4.694, 17.329], [0.589, 2.444, 20.489], [2.862, 7.128, 25.881], [8.456, 8.798, 21.714], [2.536, 5.379, 24.069], [8.157, 1.015, 15.82], [0.052, 3.088, 13.798], [8.227, 2.406, 13.637], [0.639, 5.134, 20.269], [1.781, 3.774, 19.779], [3.872, 3.1, 16.116], [7.134, 8.726, 20.128], [5.692, 8.562, 16.22], [3.278, 8.218, 16.725], [7.962, 5.256, 21.322], [2.05, 6.56, 18.139], [9.932, 5.841, 18.087], [5.136, 1.922, 20.947], [9.962, 0.696, 18.413], [5.474, 7.491, 13.554], [4.843, 7.236, 18.672], [8.075, 0.968, 17.584], [6.798, 5.146, 13.164], [7.499, 10.43, 13.7], [5.058, 3.208, 18.335], [2.51, 9.904, 15.009], [0.553, 8.528, 13.666], [4.408, 8.627, 14.861], [2.849, 7.3, 14.127], [10.454, 8.41, 17.999], [7.317, 10.298, 11.395], [5.064, 10.085, 14.09], [7.843, 6.655, 16.653], [9.141, 7.94, 16.59], [5.48, 5.377, 21.02], [0.416, 0.739, 14.156], [6.93, 4.131, 15.976], [1.786, 9.95, 17.648], [2.881, 1.882, 19.973], [6.903, 3.553, 14.218], [9.59, 1.392, 20.18]]}, "structure_after_r2SCAN": {"cell_angstrom": [10.5, 10.5, 31.0], "elements": "O O Si Si O O O O O Si O O O Si Si Si O O Si O Si O O Si O Si O Si O O O O O O O Si Si O Si O Si Si Si O O O Si Si O Si O O O O Si O O Si O O O O O O Si O O O O O Si O Hf O O O O Hf Hf Hf O O O O O Hf O Hf O Hf O O O O Hf Hf O O Hf O O O Hf Hf Hf O O O O Hf O O Hf O O Hf Hf O O O O O O O O Hf O Hf O O O O Hf O O O Hf Hf O Hf O O Hf O O La O O Nb La O O O La O O O O O O Nb O La O O La Nb O O O O O Nb O O O La O Nb Nb", "tags": "010111000101001111101011001110110110000000100001010000011011101101010011221212221111212121112222121211121222112221121122122111121112122122211212111111111111111111111111111111111111", "positions_angstrom": [[4.548, 9.423, 6.157], [9.787, 3.225, 9.389], [1.286, 8.733, 8.766], [0.082, 1.624, 9.698], [2.836, 1.891, 14.221], [3.615, 1.285, 10.552], [8.358, 1.677, 8.328], [8.595, 7.397, 7.621], [8.01, 4.345, 7.433], [4.466, 5.552, 10.0], [7.079, 8.586, 5.668], [9.587, 0.454, 10.048], [4.397, 6.359, 8.544], [4.321, 5.8, 7.048], [5.797, 5.886, 12.606], [2.312, 0.4, 13.996], [8.829, 8.45, 9.951], [9.691, 4.069, 11.903], [9.961, 4.617, 10.472], [0.946, 1.65, 8.31], [9.358, 7.239, 9.066], [2.76, 8.645, 8.079], [5.97, 1.598, 9.55], [3.98, 6.559, 17.389], [8.089, 6.135, 5.442], [7.242, 4.876, 6.088], [0.586, 6.712, 15.471], [4.479, 2.272, 9.597], [5.692, 5.991, 10.964], [6.336, 0.711, 5.186], [0.818, 7.045, 11.678], [3.172, 6.161, 10.727], [6.229, 2.314, 7.225], [2.667, 4.611, 15.045], [2.494, -0.156, 12.414], [0.662, 1.818, 6.699], [0.393, 9.435, 6.092], [3.767, 2.085, 8.159], [6.037, 2.273, 5.627], [2.039, 2.406, 6.123], [8.977, 3.139, 7.897], [6.831, 1.205, 8.226], [2.284, 0.462, 10.948], [0.237, 0.528, 5.793], [6.647, 10.227, 7.605], [4.456, 2.57, 5.486], [3.451, 2.866, 6.742], [8.828, 9.76, 10.932], [1.895, 8.942, 5.65], [1.718, 5.813, 11.298], [9.952, 2.892, 6.614], [6.951, 3.549, 5.116], [3.434, 4.455, 7.024], [9.718, 8.455, 5.498], [8.378, 7.651, 6.034], [4.486, 3.89, 9.901], [1.972, 4.904, 12.659], [3.227, 8.516, 6.505], [9.643, 9.464, 12.278], [1.037, 4.834, 10.191], [1.13, 1.692, 10.937], [3.613, 6.975, 6.177], [4.589, 5.14, 16.86], [4.558, 4.969, 13.209], [6.135, 9.835, 6.107], [9.08, 5.752, 9.708], [0.512, 7.299, 8.943], [6.594, 0.188, 17.407], [0.296, 9.447, 7.705], [5.799, 5.492, 6.482], [3.098, 5.454, 13.727], [1.652, 9.759, 10.014], [1.731, -0.306, 24.028], [5.566, 8.448, 23.549], [2.091, 6.595, 21.909], [0.363, -0.303, 25.501], [7.283, 7.014, 21.947], [9.568, 1.443, 25.128], [1.73, 6.694, 24.027], [9.568, 8.442, 25.131], [2.114, 8.36, 19.628], [9.9, 10.061, 21.147], [3.103, 3.235, 21.801], [2.059, 3.412, 17.654], [5.611, 6.697, 25.507], [6.572, 8.614, 17.878], [8.423, -0.307, 25.556], [4.115, 5.118, 21.676], [2.843, 1.444, 23.744], [5.84, 8.511, 21.06], [3.806, 0.791, 17.107], [3.709, 4.586, 19.712], [0.364, 6.696, 25.501], [8.423, 3.194, 25.555], [4.316, 8.442, 25.132], [6.98, 6.694, 24.033], [9.873, 6.973, 20.627], [0.316, 4.949, 23.544], [0.877, 6.727, 19.287], [8.091, 1.444, 23.745], [8.505, 9.01, 17.386], [8.034, 0.7, 19.527], [5.641, 4.735, 18.756], [1.731, 3.194, 24.027], [2.779, 8.448, 21.484], [8.422, 6.693, 25.558], [5.612, -0.304, 25.506], [8.092, 4.945, 23.744], [2.05, -0.184, 21.944], [5.084, 0.984, 18.648], [8.094, 8.443, 23.745], [5.612, 3.196, 25.507], [4.315, 4.943, 25.133], [7.029, 3.222, 22.052], [9.073, 2.488, 20.851], [4.316, 1.442, 25.134], [1.261, 5.054, 16.47], [4.425, 7.141, 21.281], [0.316, 8.448, 23.544], [5.565, 4.948, 23.55], [10.305, 3.94, 15.654], [0.363, 3.195, 25.499], [3.17, 3.194, 25.555], [5.219, 9.427, 19.188], [8.936, 2.46, 17.759], [7.35, 1.424, 21.323], [7.634, 4.74, 18.743], [6.98, -0.307, 24.034], [4.394, 9.781, 21.609], [7.183, 9.947, 21.937], [9.271, 8.528, 14.861], [3.171, -0.307, 25.556], [3.609, 1.201, 21.592], [0.316, 1.448, 23.542], [2.844, 8.444, 23.741], [5.793, 2.306, 13.964], [9.567, 4.944, 25.129], [6.979, 3.194, 24.033], [5.564, 1.449, 23.549], [8.724, 4.323, 17.063], [1.028, 2.048, 20.34], [3.17, 6.693, 25.554], [8.788, 8.39, 21.422], [2.843, 4.944, 23.743], [8.631, 0.708, 15.618], [0.366, 2.803, 13.626], [8.563, 2.114, 13.394], [1.007, 4.712, 19.967], [2.184, 3.377, 19.517], [4.29, 2.813, 15.85], [7.514, 8.336, 19.812], [6.074, 8.332, 15.908], [3.668, 7.89, 16.522], [8.357, 4.842, 21.048], [2.46, 6.185, 17.911], [10.297, 5.522, 17.842], [5.5, 1.494, 20.637], [10.418, 0.344, 18.241], [5.758, 7.303, 13.368], [5.261, 6.873, 18.412], [8.532, 0.635, 17.383], [7.096, 4.973, 12.908], [7.651, 10.136, 13.705], [5.484, 2.86, 18.04], [2.74, 9.596, 14.886], [0.752, 8.339, 13.545], [4.652, 8.375, 14.67], [3.111, 7.056, 13.896], [10.859, 8.044, 17.793], [7.388, 10.22, 11.404], [5.185, 9.894, 13.93], [8.167, 6.32, 16.496], [9.52, 7.553, 16.416], [5.88, 4.986, 20.735], [0.703, 0.504, 14.131], [7.336, 3.786, 15.677], [2.148, 9.688, 17.526], [3.245, 1.424, 19.62], [7.26, 3.314, 13.883], [10.023, 1.022, 20.013]]}, "run_times": ["melt and quench of 2 cells with the learned potential PET-MAD, 64 runs (180 atoms): 2,250 to 5,180 s each on 4 vCPUs (AMD EPYC, Intel Xeon).", "r²SCAN relaxation, 128 runs (180 atoms): 137 to 967 s each on 16 vCPUs (AMD EPYC, Intel Xeon).", "HSE06 single point, 4 runs (180 atoms): 591 to 1,078 s each on 16 vCPUs (AMD EPYC, Intel Xeon)."]}